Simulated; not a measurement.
{"formula": "Co2O(AsO4)", "space_group": "Pnnm", "property": "Bader charges", "method": {"name": "r²SCAN+U (U = 2.3 eV on Co), with Bader's analysis of the density", "program": "our DFT code", "known_error": "In our tests on over 100 crystals, our DFT code's and VASP's mean charges of an element differed by 0.01 e in the median, and by about 0.3 e at most, in perchlorates, where our DFT code's match a calculation with all the electrons."}, "notes": ["Sites are numbered by element in the order of the structure's list, and are given only where an element's atoms differ by 0.05 e or more.", "A Bader charge is not an oxidation state: in a salt it's usually smaller, and in an alloy it also counts how the atoms share the space.", "Our own script averages the atoms' charges, and gives any maximum of the density on a bond between two like atoms of a non-metal or metalloid to those atoms.", "The remaining notes are on the crystal's structure and ground state.", "In our tests on oxides, the gap in r²SCAN with a U missed measured ones by 0.5 eV on average, and was about as often too wide as too narrow.", "r²SCAN+U can choose the wrong magnetic order, or give one to a crystal that really has none."], "values": {"mean_charges_e": {"Co": 1.53, "As": 2.83, "O": -1.18}, "charges_of_unlike_sites_e": {"Co1": 1.57, "Co2": 1.5, "O1": -1.03, "O2": -1.22, "O3": -1.21, "O4": -1.22}, "mean_basin_volumes_Å3": {"Co": 9.3, "As": 7.7, "O": 14.2}}, "structure": {"cell": {"a": 8.436, "b": 8.375, "c": 5.833}, "sites": [["Co", "4e", 0, 0, 0.2455], ["Co", "4g", 0.1205, 0.3474, 0], ["As", "4g", 0.245, 0.7414, 0], ["O", "4g", 0.0692, 0.1258, 0], ["O", "4g", 0.1065, 0.5965, 0], ["O", "4g", 0.4224, 0.6376, 0], ["O", "8h", 0.2312, 0.8574, 0.2356]], "relaxed_in": "r²SCAN+U (U = 2.3 eV on Co)", "starting_structure": "a calculated one from the Materials Project"}, "ground_state": {"method": "r²SCAN+U", "program": "our DFT code", "energy_above_hull_meV_per_atom": 68, "magnetic_order": "antiferromagnetic"}, "notes_on_the_results": {"notes": ["The basins leave out 5% of the cell, where the density is under 0.001 electrons per bohr³."]}, "run_times": {"this_property": ["Our DFT code, r²SCAN+U single point with Bader charges (32 atoms, 120 k-points, spin-polarised): 95 s on 16 vCPUs (AMD EPYC)."]}}